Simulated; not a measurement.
{"material": "LaPd₅ on Ge(001)", "family": "metallic compounds on silicon and germanium", "design": {"semiconductor": "Ge", "face": "(001)", "contact": "LaPd5"}, "name": "LaPd₅ on Ge(001)", "semiconductor": "Ge", "semiconductor_face": "(001)", "contact": "LaPd5", "contact_structure": "relaxed from COD 1522597", "contact_space_group": "P6/mmm", "spin": "none, so any magnetic order is left out", "terminating_element": null, "segregated_element": null, "method": "Periodic cells of alternating semiconductor and contact, each with two interfaces and its own orientation of the contact, which takes the strain. The learned potential PET-MAD chose each cell's endings and arrangement. Our DFT code then relaxed all but the semiconductor's middle in r²SCAN (PAW, 480 eV). A barrier joins r²SCAN's Fermi level to the bulk's HSE06 band edges through the electrostatic potential in that middle, with spin–orbit coupling in the valence edge. It and the interface energy are means of the cell's two interfaces. The interface energy is against the bulk semiconductor and the strained contact, whose strain energy is the learned potential's, at the chemical potentials given, which are in the middle of any range that is left free, and against the pure element for any added atoms. That with no reservoir has each cell at the potentials that favour it least, of those that the two crystals allow. A relaxation has settled once its forces are under 0.12 eV/Å and the next step promises under 0.03 eV, or once they are under 0.35 eV/Å and two steps have gained under 0.03 eV.", "check_against_measurements": {"summary": "This method failed its comparison with measurements on such contacts. Against published barriers of 12 compound contacts on Si and Ge, half of them sputtered nitrides and most with one reading, it was 0.30 eV off (root mean square). The difference between two contacts was 0.36 eV off, which is worse than the 0.26 eV of predicting none, and had the right sign in only 7 of 18 pairs that differ by 0.2 eV or more. Three of the nitrides, including the worst miss, had an amorphous layer at the interface, which the calculation lacks, but it fails without them too. SiGe and interface energies are unchecked. So these values are this method's, and aren't known to be a real contact's.", "properties": {}}, "known_limit": "In the comparison with measurements, six of the seven contacts on Ge whose electron barriers were calculated under 0.35 eV measure 0.49 to 0.60 eV. So a low calculated electron barrier on Ge, or a high one for holes, is probably not a real contact's.", "notes": ["every interface is clean and at 0 K; the search lets the outer 3 to 4 Å of each crystal mix, which for a reactive metal can take up most or all of the contact, as that may be only 11 Å thick", "the search is short and can miss the lowest arrangement, and the barriers have no image lowering or band bending", "the k-mesh is shifted to leave out the zone's centre, so states at a band's very edge aren't sampled; a negative barrier means that the Fermi level lies in the band, and its size is rough", "VASP supplied the band edges' small steps from the k-mesh to the true extrema, and the spin–orbit shift"], "caution": "Some of these results are doubtful; see the notes after them.", "electron_barrier_eV": 0.54, "hole_barrier_eV": 0.11, "hse06_band_gap_eV": 0.65, "interface_energy_J_per_m2": -0.53, "interface_energy_with_no_reservoir_J_per_m2": -0.08, "values_are": "means over the cells", "cells_without_a_result": 0, "barrier_standard_error_eV": 0.07, "barrier_standard_error_is": "from the 0.14 eV by which such a contact's cells usually scatter", "chemical_potentials_against_the_elements_eV": {"Ge": 0.0, "La": -1.82, "Pd": -0.36}, "cells": [{"contact_face": "(11-20)", "contact_strains_percent": [0.4, -3.0], "area_angstrom2": 80.5, "formula": "Ge85La12Pd52", "electron_barrier_eV": 0.56, "hole_barrier_eV": 0.1, "interface_energy_J_per_m2": -0.63, "depth_of_the_deepest_atom_whose_bonding_differs_from_the_bulks_angstrom": 5.7, "k_mesh": [4, 4, 1], "largest_force_eV_per_angstrom": 0.061, "relaxation_settled": true, "thickest_mixed_layer_angstrom": 7.6, "contact_atoms": 64, "contact_atoms_over_3.6_angstrom_from_the_semiconductors": 16, "structure_from_the_learned_potential": {"lattice_angstrom": [[4.013, 8.027, 0.0], [-8.027, 4.013, 0.0], [4.254, 1.626, 37.456]], "species": ["Ge", "La", "La", "Ge", "Pd", "Pd", "Pd", "Pd", "Ge", "Ge", "Pd", "Pd", "Pd", "Ge", "La", "Pd", "Ge", "Pd", "Ge", "Pd", "La", "Ge", "Pd", "Pd", "Ge", "Pd", "Pd", "Ge", "La", "Pd", "Pd", "Ge", "Ge", "Ge", "Ge", "Ge", "Pd", "Ge", "Ge", "Ge", "Ge", "Ge", "Ge", "Ge", "Ge", "Ge", "Ge", "Ge", "Ge", "Ge", "Ge", "Ge", "Ge", "Ge", "Ge", "Ge", "Ge", "Ge", "Ge", "Ge", "Ge", "Ge", "Ge", "Ge", "Ge", "Ge", "Ge", "Ge", "Ge", "Ge", "Ge", "Ge", "Ge", "Ge", "Ge", "Ge", "Ge", "Ge", "Ge", "Ge", "Ge", "Ge", "Ge", "Ge", "Ge", "Ge", "Ge", "Ge", "Ge", "Ge", "Ge", "Ge", "Ge", "Ge", "Ge", "Ge", "Ge", "Pd", "Pd", "Ge", "Pd", "La", "Ge", "Ge", "Pd", "Pd", "Ge", "Ge", "Pd", "Pd", "Ge", "Ge", "Pd", "Ge", "Pd", "Pd", "Pd", "Ge", "Ge", "La", "La", "Pd", "Pd", "Pd", "Pd", "Pd", "Pd", "La", "La", "Pd", "Pd", "Pd", "Pd", "Pd", "Pd", "Pd", "Pd", "Pd", "Pd", "La", "La", "Pd", "Pd", "Pd", "Pd", "Pd", "Pd", "Pd", "Pd"], "cartesian_positions_angstrom": [[-4.169, 4.942, -16.0], [0.797, 5.358, -15.791], [-1.056, 1.168, -15.649], [-4.358, 7.659, -15.243], [-3.824, 2.459, -15.703], [-2.18, 9.014, -15.29], [-6.408, 3.854, -15.367], [-2.104, 6.355, -14.767], [-4.127, 10.228, -14.227], [-2.212, 3.862, -14.275], [0.354, 8.085, -14.378], [-6.261, 7.488, -13.658], [-4.341, 5.272, -13.515], [-6.798, 5.211, -13.263], [-0.992, 10.336, -12.996], [1.805, 6.129, -12.85], [-0.996, 6.973, -12.643], [-0.539, 4.534, -12.603], [1.67, 8.582, -12.23], [-4.036, 11.613, -12.003], [-4.071, 7.806, -11.69], [-3.039, 4.26, -11.5], [-5.574, 4.638, -11.061], [-1.109, 8.472, -10.694], [0.699, 5.713, -10.642], [-1.703, 5.793, -10.152], [-2.823, 2.045, -10.244], [-2.673, 10.408, -10.202], [0.042, 2.452, -10.448], [2.885, 6.251, -9.823], [-4.343, 6.238, -9.152], [-5.888, 8.165, -8.688], [1.88, 8.22, -8.713], [-2.106, 3.903, -8.594], [-2.025, 7.628, -8.511], [-5.996, 4.361, -8.565], [-1.007, 10.024, -8.355], [-0.069, 0.132, -7.24], [0.054, 3.951, -7.236], [0.052, 7.924, -7.099], [-4.005, 8.041, -7.077], [-3.985, 4.045, -7.051], [-0.023, 9.984, -5.682], [-4.023, 6.054, -5.633], [-3.994, 10.134, -5.741], [0.009, 2.032, -5.681], [0.002, 5.921, -5.709], [2.007, 6.02, -4.257], [-2.007, 2.007, -4.257], [-2.007, 6.02, -4.257], [-2.007, 10.033, -4.257], [-6.02, 6.02, -4.257], [2.007, 8.027, -2.838], [-2.007, 4.013, -2.838], [-2.007, 8.027, -2.838], [-6.02, 4.013, -2.838], [-6.02, 8.027, -2.838], [-4.013, 8.027, -1.419], [0.0, 0.0, -1.419], [0.0, 4.013, -1.419], [0.0, 8.027, -1.419], [-4.013, 4.013, -1.419], [-4.013, 10.033, 0.0], [0.0, 2.007, 0.0], [0.0, 6.02, 0.0], [0.0, 10.033, 0.0], [-4.013, 6.02, 0.0], [-2.007, 6.02, 1.419], [-2.007, 10.033, 1.419], [-6.02, 6.02, 1.419], [2.007, 6.02, 1.419], [-2.007, 2.007, 1.419], [-2.007, 8.027, 2.838], [-6.02, 4.013, 2.838], [-6.02, 8.027, 2.838], [2.007, 8.027, 2.838], [-2.007, 4.013, 2.838], [0.0, 4.013, 4.257], [0.0, 8.027, 4.257], [-4.013, 4.013, 4.257], [-4.013, 8.027, 4.257], [0.0, 0.0, 4.257], [0.038, 6.004, 5.734], [-0.018, 10.055, 5.689], [-4.044, 6.024, 5.663], [-3.955, 10.018, 5.671], [-0.02, 2.012, 5.699], [-2.046, 6.003, 7.117], [-6.037, 6.038, 7.13], [-2.036, 1.961, 7.139], [-1.997, 10.048, 7.16], [2.122, 5.889, 7.149], [2.017, 7.937, 8.535], [-6.038, 4.068, 8.613], [-2.219, 4.0, 8.567], [-5.63, 7.933, 8.669], [-1.534, 8.201, 8.757], [0.069, 6.324, 8.934], [-3.444, 6.724, 9.21], [-0.101, 1.512, 9.572], [-4.106, 3.846, 10.108], [-3.62, 9.749, 10.511], [0.014, 9.445, 10.611], [0.792, 4.03, 10.711], [-1.58, 4.927, 10.782], [2.3, 8.217, 11.015], [-4.497, 6.024, 11.24], [0.136, 6.737, 11.39], [-6.607, 4.507, 11.269], [2.069, 5.667, 12.384], [-1.823, 7.922, 12.53], [-3.004, 3.608, 12.496], [-1.227, 10.389, 12.645], [-0.384, 1.688, 12.619], [-6.139, 6.944, 12.807], [-3.398, 6.082, 13.446], [-3.937, 11.232, 13.442], [-4.135, 8.576, 13.764], [-5.847, 4.62, 13.837], [-0.53, 4.791, 13.986], [1.1, 8.628, 14.043], [-3.871, 3.706, 14.92], [-1.983, 7.978, 15.039], [0.308, 1.694, 15.029], [2.386, 5.722, 15.212], [2.561, 8.11, 16.5], [0.612, 4.071, 16.462], [-2.815, 10.738, 16.421], [-4.818, 6.717, 16.569], [-1.801, 2.783, 16.381], [0.151, 6.785, 16.312], [-0.179, 9.489, 16.546], [-2.247, 5.492, 16.264], [0.26, 1.76, 17.755], [2.084, 5.8, 17.91], [-3.804, 3.844, 17.827], [-1.84, 7.722, 17.832], [-1.48, 10.148, 19.085], [-3.403, 6.093, 19.383], [1.246, 8.859, 19.184], [-0.963, 4.616, 18.969], [-5.83, 4.831, 19.274], [-3.835, 8.761, 19.246], [-4.126, 11.446, 19.014], [-6.24, 7.491, 19.277], [-3.953, 3.692, 20.724], [-1.696, 7.982, 20.683], [-0.073, 1.727, 20.446], [2.257, 5.937, 20.624]]}, "structure_relaxed_in_r2scan": {"lattice_angstrom": [[4.013, 8.027, 0.0], [-8.027, 4.013, 0.0], [4.273, 1.619, 37.516]], "species": ["Ge", "La", "La", "Ge", "Pd", "Pd", "Pd", "Pd", "Ge", "Ge", "Pd", "Pd", "Pd", "Ge", "La", "Pd", "Ge", "Pd", "Ge", "Pd", "La", "Ge", "Pd", "Pd", "Ge", "Pd", "Pd", "Ge", "La", "Pd", "Pd", "Ge", "Ge", "Ge", "Ge", "Ge", "Pd", "Ge", "Ge", "Ge", "Ge", "Ge", "Ge", "Ge", "Ge", "Ge", "Ge", "Ge", "Ge", "Ge", "Ge", "Ge", "Ge", "Ge", "Ge", "Ge", "Ge", "Ge", "Ge", "Ge", "Ge", "Ge", "Ge", "Ge", "Ge", "Ge", "Ge", "Ge", "Ge", "Ge", "Ge", "Ge", "Ge", "Ge", "Ge", "Ge", "Ge", "Ge", "Ge", "Ge", "Ge", "Ge", "Ge", "Ge", "Ge", "Ge", "Ge", "Ge", "Ge", "Ge", "Ge", "Ge", "Ge", "Ge", "Ge", "Ge", "Ge", "Pd", "Pd", "Ge", "Pd", "La", "Ge", "Ge", "Pd", "Pd", "Ge", "Ge", "Pd", "Pd", "Ge", "Ge", "Pd", "Ge", "Pd", "Pd", "Pd", "Ge", "Ge", "La", "La", "Pd", "Pd", "Pd", "Pd", "Pd", "Pd", "La", "La", "Pd", "Pd", "Pd", "Pd", "Pd", "Pd", "Pd", "Pd", "Pd", "Pd", "La", "La", "Pd", "Pd", "Pd", "Pd", "Pd", "Pd", "Pd", "Pd"], "cartesian_positions_angstrom": [[-4.161, 4.967, -15.943], [0.781, 5.363, -15.849], [-1.021, 1.234, -15.7], [-4.366, 7.66, -15.213], [-3.853, 2.446, -15.773], [-2.182, 8.999, -15.286], [-6.414, 3.841, -15.401], [-2.094, 6.368, -14.771], [-4.15, 10.256, -14.296], [-2.24, 3.891, -14.335], [0.384, 8.093, -14.476], [-6.308, 7.476, -13.627], [-4.279, 5.31, -13.413], [-6.751, 5.149, -13.299], [-0.96, 10.341, -13.01], [1.785, 6.155, -12.91], [-0.896, 7.018, -12.686], [-0.612, 4.551, -12.61], [1.693, 8.571, -12.243], [-4.021, 11.578, -12.027], [-4.059, 7.851, -11.718], [-3.057, 4.272, -11.366], [-5.606, 4.63, -11.028], [-1.164, 8.434, -10.696], [0.704, 5.777, -10.725], [-1.642, 5.765, -10.078], [-2.834, 2.026, -10.216], [-2.69, 10.382, -10.216], [0.022, 2.411, -10.487], [2.871, 6.229, -9.841], [-4.312, 6.23, -9.191], [-5.893, 8.159, -8.694], [1.923, 8.191, -8.7], [-2.095, 3.854, -8.558], [-2.017, 7.594, -8.478], [-5.97, 4.329, -8.55], [-1.095, 9.962, -8.313], [-0.049, 0.12, -7.211], [0.06, 3.963, -7.216], [0.088, 7.952, -7.089], [-4.015, 8.021, -7.075], [-3.973, 4.042, -7.049], [-0.022, 9.993, -5.665], [-4.022, 6.043, -5.62], [-3.996, 10.119, -5.736], [0.008, 2.032, -5.672], [-0.004, 5.939, -5.699], [2.007, 6.02, -4.257], [-2.007, 2.007, -4.257], [-2.007, 6.02, -4.257], [-2.007, 10.033, -4.257], [-6.02, 6.02, -4.257], [2.007, 8.027, -2.838], [-2.007, 4.013, -2.838], [-2.007, 8.027, -2.838], [-6.02, 4.013, -2.838], [-6.02, 8.027, -2.838], [-4.013, 8.027, -1.419], [0.0, 0.0, -1.419], [0.0, 4.013, -1.419], [0.0, 8.027, -1.419], [-4.013, 4.013, -1.419], [-4.013, 10.033, 0.0], [0.0, 2.007, 0.0], [0.0, 6.02, 0.0], [0.0, 10.033, 0.0], [-4.013, 6.02, 0.0], [-2.007, 6.02, 1.419], [-2.007, 10.033, 1.419], [-6.02, 6.02, 1.419], [2.007, 6.02, 1.419], [-2.007, 2.007, 1.419], [-2.007, 8.027, 2.838], [-6.02, 4.013, 2.838], [-6.02, 8.027, 2.838], [2.007, 8.027, 2.838], [-2.007, 4.013, 2.838], [0.0, 4.013, 4.257], [0.0, 8.027, 4.257], [-4.013, 4.013, 4.257], [-4.013, 8.027, 4.257], [0.0, 0.0, 4.257], [0.025, 5.996, 5.717], [-0.014, 10.054, 5.674], [-4.071, 6.031, 5.651], [-3.974, 10.015, 5.67], [-0.026, 2.011, 5.683], [-2.076, 5.896, 7.074], [-6.058, 6.012, 7.133], [-2.038, 1.889, 7.098], [-2.003, 10.063, 7.141], [2.101, 5.886, 7.159], [1.895, 7.905, 8.558], [-5.992, 4.061, 8.614], [-2.245, 3.913, 8.514], [-5.587, 7.902, 8.642], [-1.531, 8.266, 8.781], [-0.1, 6.31, 8.777], [-3.388, 6.705, 9.199], [-0.15, 1.569, 9.616], [-4.056, 3.844, 10.118], [-3.68, 9.76, 10.523], [-0.047, 9.425, 10.618], [0.881, 4.099, 10.694], [-1.512, 4.831, 10.715], [2.276, 8.253, 11.034], [-4.432, 6.028, 11.26], [0.15, 6.704, 11.297], [-6.561, 4.515, 11.194], [2.105, 5.666, 12.373], [-1.668, 7.919, 12.731], [-3.077, 3.764, 12.534], [-1.248, 10.427, 12.583], [-0.369, 1.777, 12.529], [-6.158, 6.96, 12.767], [-3.462, 6.243, 13.482], [-3.942, 11.282, 13.384], [-4.008, 8.713, 13.799], [-5.845, 4.639, 13.809], [-0.563, 4.829, 14.008], [1.154, 8.714, 14.056], [-3.869, 3.801, 14.986], [-1.988, 7.931, 15.199], [0.293, 1.734, 14.986], [2.38, 5.784, 15.17], [2.604, 8.127, 16.518], [0.645, 4.087, 16.437], [-2.798, 10.756, 16.421], [-4.81, 6.718, 16.6], [-1.786, 2.788, 16.386], [0.196, 6.813, 16.357], [-0.179, 9.518, 16.533], [-2.186, 5.486, 16.42], [0.322, 1.754, 17.723], [2.162, 5.788, 17.877], [-3.812, 3.832, 17.852], [-1.768, 7.748, 17.93], [-1.491, 10.172, 19.146], [-3.376, 6.088, 19.395], [1.22, 8.832, 19.16], [-0.896, 4.633, 18.977], [-5.809, 4.844, 19.338], [-3.817, 8.766, 19.303], [-4.11, 11.463, 19.038], [-6.208, 7.492, 19.261], [-3.883, 3.659, 20.7], [-1.665, 7.975, 20.723], [-0.081, 1.753, 20.418], [2.225, 5.959, 20.595]]}}, {"contact_face": "(0001)", "contact_strains_percent": [6.2, 2.2], "area_angstrom2": 80.5, "formula": "Ge85La14Pd58", "electron_barrier_eV": 0.62, "hole_barrier_eV": 0.03, "interface_energy_J_per_m2": -0.58, "k_mesh": [6, 2, 1], "largest_force_eV_per_angstrom": 0.074, "relaxation_settled": true, "thickest_mixed_layer_angstrom": 4.9, "contact_atoms": 72, "contact_atoms_over_3.6_angstrom_from_the_semiconductors": 34, "structure_from_the_learned_potential": {"lattice_angstrom": [[4.013, 4.013, 0.0], [-12.04, 8.027, 0.0], [-4.542, 3.972, 40.666]], "species": ["Pd", "Pd", "Pd", "Pd", "Pd", "Pd", "Pd", "Pd", "Pd", "La", "La", "La", "Ge", "Ge", "Pd", "Pd", "Pd", "Pd", "Pd", "Pd", "Ge", "Ge", "Ge", "Pd", "Pd", "Ge", "Ge", "Ge", "Ge", "Ge", "Ge", "Ge", "Ge", "Ge", "Ge", "Ge", "Ge", "Ge", "Ge", "Ge", "Ge", "Ge", "Ge", "Ge", "Ge", "Ge", "Ge", "Ge", "Ge", "Ge", "Ge", "Ge", "Ge", "Ge", "Ge", "Ge", "Ge", "Ge", "Ge", "Ge", "Ge", "Ge", "Ge", "Ge", "Ge", "Ge", "Ge", "Ge", "Ge", "Ge", "Ge", "Ge", "Ge", "Ge", "Ge", "Ge", "Ge", "Ge", "Ge", "Ge", "Ge", "Ge", "Ge", "Ge", "Ge", "Ge", "Ge", "Ge", "Ge", "Ge", "Ge", "Ge", "Ge", "Ge", "Ge", "La", "Pd", "Pd", "Ge", "Pd", "Ge", "Ge", "La", "Pd", "Ge", "Ge", "Ge", "Pd", "Pd", "Ge", "Pd", "Pd", "Pd", "Pd", "Ge", "Pd", "Ge", "Ge", "La", "La", "La", "Pd", "Pd", "Pd", "Pd", "Pd", "Pd", "Pd", "Pd", "Pd", "La", "La", "La", "Pd", "Pd", "Pd", "Pd", "Pd", "Pd", "Pd", "Pd", "Pd", "Pd", "Pd", "Pd", "Pd", "Pd", "Pd", "La", "La", "La", "Pd", "Pd", "Pd", "Pd", "Pd", "Pd"], "cartesian_positions_angstrom": [[-8.364, 7.687, -15.606], [2.315, 5.002, -15.452], [-0.406, 5.622, -15.425], [-3.554, 9.029, -15.441], [-2.433, 3.669, -15.428], [-3.062, 6.335, -15.42], [-5.653, 7.094, -15.404], [-9.116, 10.32, -15.262], [-11.071, 8.293, -15.147], [-6.184, 9.563, -13.76], [-5.044, 4.322, -13.676], [0.021, 2.997, -13.442], [-9.197, 8.553, -13.43], [3.136, 3.885, -13.376], [-2.815, 2.057, -13.275], [-7.354, 6.75, -13.279], [-1.956, 5.319, -13.156], [-3.975, 7.592, -13.083], [-11.039, 8.339, -11.835], [-8.544, 10.003, -11.582], [-7.99, 5.408, -11.383], [-0.206, 5.683, -11.353], [-3.764, 5.987, -11.272], [1.952, 4.336, -11.172], [-2.531, 3.632, -11.031], [-6.258, 9.994, -10.324], [-5.972, 5.937, -10.028], [1.476, 2.061, -9.997], [-1.053, 2.1, -9.79], [-1.924, 6.118, -9.675], [-10.061, 7.949, -8.717], [-6.086, 8.061, -8.711], [2.049, 4.065, -8.539], [-2.005, 4.027, -8.436], [-5.979, 4.141, -8.368], [-8.058, 8.008, -7.222], [-11.984, 7.945, -7.145], [-4.096, 8.067, -7.156], [0.044, 4.063, -7.082], [-3.987, 4.03, -6.994], [0.019, 1.979, -5.72], [-8.044, 6.044, -5.711], [-8.028, 9.977, -5.705], [0.002, 6.027, -5.629], [-4.012, 6.083, -5.67], [-6.02, 10.033, -4.257], [-2.007, 6.02, -4.257], [-6.02, 6.02, -4.257], [2.007, 2.007, -4.257], [-2.007, 2.007, -4.257], [-10.033, 8.027, -2.838], [-2.007, 8.027, -2.838], [-6.02, 8.027, -2.838], [2.007, 4.013, -2.838], [-2.007, 4.013, -2.838], [-4.013, 8.027, -1.419], [0.0, 4.013, -1.419], [-4.013, 4.013, -1.419], [-8.027, 8.027, -1.419], [4.013, 4.013, -1.419], [-8.027, 6.02, 0.0], [0.0, 6.02, 0.0], [-4.013, 6.02, 0.0], [-8.027, 10.033, 0.0], [0.0, 2.007, 0.0], [-2.007, 6.02, 1.419], [2.007, 2.007, 1.419], [-2.007, 2.007, 1.419], [-6.02, 6.02, 1.419], [-6.02, 10.033, 1.419], [-2.007, 8.027, 2.838], [2.007, 4.013, 2.838], [-2.007, 4.013, 2.838], [-6.02, 8.027, 2.838], [-10.033, 8.027, 2.838], [0.0, 4.013, 4.257], [-8.027, 8.027, 4.257], [4.013, 4.013, 4.257], [-4.013, 4.013, 4.257], [-4.013, 8.027, 4.257], [-0.017, 6.004, 5.722], [-7.998, 10.034, 5.662], [-0.025, 2.023, 5.68], [-4.047, 6.019, 5.695], [-7.99, 6.012, 5.68], [2.028, 2.1, 7.031], [-5.991, 10.015, 7.099], [-2.072, 5.972, 7.133], [-2.006, 1.991, 7.166], [-6.031, 5.939, 7.182], [-9.992, 8.161, 8.448], [-2.025, 3.998, 8.592], [-6.202, 7.98, 8.663], [2.271, 3.975, 8.615], [-2.23, 7.879, 8.654], [-8.198, 5.912, 9.784], [-8.116, 9.132, 9.862], [0.037, 4.341, 9.92], [-4.239, 3.5, 10.016], [-11.712, 7.927, 10.14], [1.361, 2.225, 10.647], [-4.862, 6.877, 10.983], [-1.791, 2.072, 11.124], [-3.822, 4.94, 12.087], [-1.311, 5.307, 11.822], [-6.386, 10.802, 11.968], [-8.014, 8.078, 12.116], [-8.912, 10.399, 12.352], [0.588, 3.81, 12.593], [-4.647, 8.884, 12.553], [-6.508, 6.269, 12.874], [0.448, 0.893, 12.919], [-2.342, 7.526, 12.151], [-1.919, 4.28, 14.061], [-5.039, 4.13, 14.239], [-6.626, 9.159, 14.027], [3.38, 3.25, 14.6], [0.103, 2.605, 14.65], [-9.406, 7.989, 14.982], [0.987, 5.689, 14.964], [-4.121, 7.098, 14.944], [-1.497, 6.356, 16.262], [-0.236, 0.932, 16.446], [-6.935, 7.596, 16.404], [-4.882, 9.529, 16.488], [-3.546, 4.385, 16.371], [1.784, 2.929, 16.47], [-6.208, 5.032, 16.269], [-0.926, 3.668, 16.588], [-7.528, 10.255, 16.494], [-4.277, 6.978, 18.952], [1.12, 5.705, 18.941], [-9.563, 8.25, 18.966], [-5.164, 3.846, 18.589], [0.262, 2.499, 18.693], [-6.482, 9.095, 18.672], [-7.289, 6.027, 18.635], [-2.066, 4.942, 18.635], [3.364, 3.401, 18.669], [-1.485, 6.305, 20.881], [-0.133, 0.948, 20.844], [-6.902, 7.585, 20.875], [-4.91, 9.623, 20.833], [-3.586, 4.331, 20.812], [1.794, 3.079, 20.837], [-6.255, 4.906, 20.898], [-0.941, 3.622, 20.872], [-7.608, 10.264, 20.853], [-4.296, 6.998, 23.002], [1.127, 5.632, 22.874], [-9.56, 8.306, 22.965], [-5.004, 3.782, 23.112], [0.354, 2.474, 23.006], [-6.466, 9.19, 23.041], [-7.419, 6.058, 23.056], [-2.196, 4.848, 23.076], [3.363, 3.458, 23.04]]}, "structure_relaxed_in_r2scan": {"lattice_angstrom": [[4.013, 4.013, 0.0], [-12.04, 8.027, 0.0], [-4.546, 3.974, 40.61]], "species": ["Pd", "Pd", "Pd", "Pd", "Pd", "Pd", "Pd", "Pd", "Pd", "La", "La", "La", "Ge", "Ge", "Pd", "Pd", "Pd", "Pd", "Pd", "Pd", "Ge", "Ge", "Ge", "Pd", "Pd", "Ge", "Ge", "Ge", "Ge", "Ge", "Ge", "Ge", "Ge", "Ge", "Ge", "Ge", "Ge", "Ge", "Ge", "Ge", "Ge", "Ge", "Ge", "Ge", "Ge", "Ge", "Ge", "Ge", "Ge", "Ge", "Ge", "Ge", "Ge", "Ge", "Ge", "Ge", "Ge", "Ge", "Ge", "Ge", "Ge", "Ge", "Ge", "Ge", "Ge", "Ge", "Ge", "Ge", "Ge", "Ge", "Ge", "Ge", "Ge", "Ge", "Ge", "Ge", "Ge", "Ge", "Ge", "Ge", "Ge", "Ge", "Ge", "Ge", "Ge", "Ge", "Ge", "Ge", "Ge", "Ge", "Ge", "Ge", "Ge", "Ge", "Ge", "La", "Pd", "Pd", "Ge", "Pd", "Ge", "Ge", "La", "Pd", "Ge", "Ge", "Ge", "Pd", "Pd", "Ge", "Pd", "Pd", "Pd", "Pd", "Ge", "Pd", "Ge", "Ge", "La", "La", "La", "Pd", "Pd", "Pd", "Pd", "Pd", "Pd", "Pd", "Pd", "Pd", "La", "La", "La", "Pd", "Pd", "Pd", "Pd", "Pd", "Pd", "Pd", "Pd", "Pd", "Pd", "Pd", "Pd", "Pd", "Pd", "Pd", "La", "La", "La", "Pd", "Pd", "Pd", "Pd", "Pd", "Pd"], "cartesian_positions_angstrom": [[-8.366, 7.694, -15.635], [2.269, 4.994, -15.396], [-0.422, 5.683, -15.419], [-3.62, 9.032, -15.409], [-2.399, 3.687, -15.351], [-3.078, 6.35, -15.38], [-5.676, 7.08, -15.37], [-9.154, 10.312, -15.254], [-11.104, 8.265, -15.11], [-6.196, 9.528, -13.758], [-5.018, 4.376, -13.741], [-0.02, 3.001, -13.437], [-9.234, 8.568, -13.479], [3.144, 3.823, -13.381], [-2.907, 2.042, -13.246], [-7.461, 6.744, -13.283], [-1.946, 5.372, -13.117], [-3.896, 7.652, -13.026], [-11.051, 8.319, -11.86], [-8.54, 9.924, -11.549], [-8.0, 5.441, -11.316], [-0.201, 5.611, -11.281], [-3.794, 5.978, -11.251], [2.002, 4.305, -11.175], [-2.52, 3.607, -11.02], [-6.279, 9.975, -10.273], [-5.987, 5.953, -9.964], [1.451, 2.022, -9.959], [-1.047, 2.086, -9.741], [-1.975, 6.158, -9.643], [-10.042, 7.922, -8.689], [-6.083, 8.065, -8.659], [2.039, 4.043, -8.543], [-2.002, 4.049, -8.417], [-5.979, 4.16, -8.326], [-8.059, 8.011, -7.181], [-11.984, 7.944, -7.139], [-4.096, 8.059, -7.132], [0.045, 4.064, -7.071], [-3.981, 4.017, -6.979], [0.019, 1.98, -5.724], [-8.046, 6.037, -5.696], [-8.031, 9.986, -5.69], [0.005, 6.018, -5.622], [-4.007, 6.072, -5.665], [-6.02, 10.033, -4.257], [-2.007, 6.02, -4.257], [-6.02, 6.02, -4.257], [2.007, 2.007, -4.257], [-2.007, 2.007, -4.257], [-10.033, 8.027, -2.838], [-2.007, 8.027, -2.838], [-6.02, 8.027, -2.838], [2.007, 4.013, -2.838], [-2.007, 4.013, -2.838], [-4.013, 8.027, -1.419], [0.0, 4.013, -1.419], [-4.013, 4.013, -1.419], [-8.027, 8.027, -1.419], [4.013, 4.013, -1.419], [-8.027, 6.02, 0.0], [0.0, 6.02, 0.0], [-4.013, 6.02, 0.0], [-8.027, 10.033, 0.0], [0.0, 2.007, 0.0], [-2.007, 6.02, 1.419], [2.007, 2.007, 1.419], [-2.007, 2.007, 1.419], [-6.02, 6.02, 1.419], [-6.02, 10.033, 1.419], [-2.007, 8.027, 2.838], [2.007, 4.013, 2.838], [-2.007, 4.013, 2.838], [-6.02, 8.027, 2.838], [-10.033, 8.027, 2.838], [0.0, 4.013, 4.257], [-8.027, 8.027, 4.257], [4.013, 4.013, 4.257], [-4.013, 4.013, 4.257], [-4.013, 8.027, 4.257], [-0.016, 6.011, 5.702], [-8.018, 10.038, 5.657], [-0.016, 2.018, 5.65], [-4.02, 6.032, 5.697], [-8.002, 6.017, 5.665], [2.01, 2.072, 7.018], [-6.003, 10.069, 7.076], [-2.034, 6.021, 7.141], [-1.996, 2.018, 7.108], [-6.03, 5.995, 7.145], [-9.973, 8.169, 8.498], [-1.993, 4.012, 8.551], [-6.247, 8.057, 8.571], [2.149, 3.995, 8.518], [-2.144, 7.953, 8.642], [-8.154, 5.866, 9.782], [-8.07, 9.076, 9.935], [0.055, 4.113, 9.951], [-4.151, 3.732, 10.002], [-11.882, 7.92, 10.058], [1.444, 2.077, 10.692], [-4.705, 7.049, 11.241], [-1.846, 2.016, 11.08], [-3.775, 4.964, 12.16], [-1.261, 5.14, 11.81], [-6.479, 10.668, 11.727], [-7.791, 7.963, 12.175], [-8.873, 10.29, 12.445], [0.638, 3.657, 12.62], [-4.69, 9.218, 12.75], [-6.345, 6.078, 12.954], [0.53, 0.75, 12.879], [-2.137, 7.354, 12.178], [-1.865, 4.267, 14.093], [-4.981, 4.136, 14.278], [-6.66, 9.022, 14.202], [3.372, 3.282, 14.626], [0.047, 2.509, 14.643], [-9.447, 7.918, 14.983], [0.94, 5.65, 14.998], [-4.094, 7.12, 14.952], [-1.512, 6.32, 16.249], [-0.284, 0.914, 16.501], [-7.031, 7.577, 16.54], [-4.924, 9.498, 16.494], [-3.562, 4.381, 16.389], [1.745, 2.89, 16.41], [-6.242, 5.035, 16.247], [-0.944, 3.623, 16.624], [-7.581, 10.242, 16.519], [-4.316, 6.928, 18.977], [1.165, 5.757, 18.938], [-9.557, 8.243, 18.935], [-5.218, 3.85, 18.575], [0.313, 2.537, 18.701], [-6.47, 9.166, 18.695], [-7.342, 5.911, 18.655], [-2.015, 4.948, 18.636], [3.284, 3.346, 18.665], [-1.421, 6.29, 20.874], [-0.078, 0.916, 20.803], [-6.898, 7.567, 20.833], [-4.942, 9.656, 20.881], [-3.616, 4.386, 20.774], [1.762, 3.161, 20.858], [-6.305, 4.858, 20.914], [-0.996, 3.567, 20.882], [-7.663, 10.231, 20.854], [-4.287, 7.032, 23.034], [1.116, 5.623, 22.862], [-9.565, 8.263, 22.92], [-4.988, 3.802, 23.101], [0.364, 2.399, 22.98], [-6.535, 9.15, 23.037], [-7.38, 6.101, 23.051], [-2.253, 4.892, 23.034], [3.366, 3.475, 23.026]]}}, {"contact_face": "(10-10)", "contact_strains_percent": [4.9, -3.5], "area_angstrom2": 96.6, "formula": "Ge101La17Pd67", "electron_barrier_eV": 0.54, "hole_barrier_eV": 0.12, "interface_energy_J_per_m2": -0.42, "depth_of_the_deepest_atom_whose_bonding_differs_from_the_bulks_angstrom": 4.1, "k_mesh": [4, 4, 1], "largest_force_eV_per_angstrom": 0.062, "relaxation_settled": true, "thickest_mixed_layer_angstrom": 5.6, "contact_atoms": 84, "contact_atoms_over_3.6_angstrom_from_the_semiconductors": 32, "structure_from_the_learned_potential": {"lattice_angstrom": [[4.013, 8.027, 0.0], [-8.027, 8.027, 0.0], [-0.674, 5.58, 39.459]], "species": ["Pd", "Pd", "Pd", "Pd", "Ge", "Ge", "Pd", "Pd", "Pd", "Pd", "Pd", "Ge", "La", "Pd", "Ge", "Pd", "Ge", "Pd", "Pd", "La", "La", "Pd", "La", "Pd", "Ge", "Pd", "Ge", "La", "Pd", "Ge", "Ge", "Ge", "Pd", "Ge", "Pd", "Pd", "Pd", "Ge", "Ge", "Ge", "Ge", "Ge", "Ge", "Ge", "Ge", "Ge", "Ge", "Ge", "Ge", "Ge", "Ge", "Ge", "Ge", "Ge", "Ge", "Ge", "Ge", "Ge", "Ge", "Ge", "Ge", "Ge", "Ge", "Ge", "Ge", "Ge", "Ge", "Ge", "Ge", "Ge", "Ge", "Ge", "Ge", "Ge", "Ge", "Ge", "Ge", "Ge", "Ge", "Ge", "Ge", "Ge", "Ge", "Ge", "Ge", "Ge", "Ge", "Ge", "Ge", "Ge", "Ge", "Ge", "Ge", "Ge", "Ge", "Ge", "Ge", "Ge", "Ge", "Ge", "Ge", "Ge", "Ge", "Ge", "Ge", "Ge", "Ge", "Ge", "Ge", "Ge", "Ge", "Ge", "Ge", "Ge", "Ge", "Ge", "Pd", "Ge", "Pd", "Ge", "Ge", "Ge", "Ge", "Pd", "Pd", "Pd", "Ge", "Ge", "Ge", "Pd", "La", "Ge", "La", "Ge", "La", "Ge", "La", "Pd", "Pd", "Pd", "Pd", "Pd", "Pd", "Pd", "Pd", "Pd", "Pd", "Pd", "Pd", "Pd", "Pd", "Pd", "Pd", "La", "La", "La", "La", "Pd", "Pd", "Pd", "Pd", "Pd", "Pd", "Pd", "Pd", "Pd", "Pd", "Pd", "Pd", "Pd", "Pd", "Pd", "Pd", "Pd", "Pd", "Pd", "Pd", "La", "La", "La", "La", "Pd", "Pd", "Pd", "Pd"], "cartesian_positions_angstrom": [[0.216, 11.073, -15.58], [-4.428, 12.866, -15.721], [-1.615, 6.98, -15.641], [-6.875, 9.101, -15.291], [-2.478, 14.621, -15.203], [-4.754, 10.542, -14.961], [-4.06, 5.73, -15.108], [0.821, 8.462, -15.13], [-1.571, 4.359, -14.719], [1.044, 3.801, -14.681], [3.156, 7.26, -14.544], [-1.039, 1.879, -14.321], [-1.831, 9.511, -14.214], [-4.405, 8.23, -14.065], [0.186, 6.216, -14.047], [-2.227, 12.475, -13.928], [-4.72, 6.172, -12.704], [-5.37, 10.206, -12.426], [-2.15, 6.648, -12.736], [-5.196, 12.946, -12.742], [-3.138, 3.507, -12.468], [1.763, 8.563, -12.448], [-7.261, 7.987, -12.174], [-0.123, 2.913, -12.176], [-0.523, 8.403, -11.556], [0.273, 6.047, -11.47], [-2.369, 11.898, -11.573], [-3.81, 8.423, -10.663], [-4.498, 5.236, -10.32], [2.402, 9.718, -10.292], [-6.494, 10.308, -10.1], [-1.919, 5.967, -10.137], [-1.374, 10.21, -10.052], [2.321, 6.186, -9.958], [-3.129, 14.014, -10.111], [-4.16, 11.386, -9.948], [-0.506, 3.935, -9.596], [-2.98, 3.583, -9.204], [-6.257, 7.956, -8.776], [1.923, 4.251, -8.465], [-1.778, 8.138, -8.559], [-2.062, 12.146, -8.524], [2.117, 8.075, -8.45], [-4.041, 8.04, -7.312], [-0.178, 4.039, -7.147], [-7.968, 8.068, -7.034], [-4.065, 12.014, -7.082], [0.095, 8.015, -7.054], [-0.068, 11.991, -7.051], [0.006, 2.062, -5.676], [-0.006, 5.996, -5.677], [-0.003, 10.004, -5.641], [-3.998, 6.075, -5.754], [-4.023, 9.97, -5.719], [-4.01, 14.05, -5.672], [-6.02, 6.02, -4.257], [-6.02, 10.033, -4.257], [2.007, 6.02, -4.257], [-2.007, 2.007, -4.257], [-2.007, 6.02, -4.257], [-2.007, 10.033, -4.257], [-6.02, 8.027, -2.838], [-6.02, 12.04, -2.838], [2.007, 8.027, -2.838], [-2.007, 4.013, -2.838], [-2.007, 8.027, -2.838], [-2.007, 12.04, -2.838], [-4.013, 4.013, -1.419], [-4.013, 8.027, -1.419], [-4.013, 12.04, -1.419], [-8.027, 8.027, -1.419], [0.0, 4.013, -1.419], [0.0, 8.027, -1.419], [-4.013, 6.02, 0.0], [-4.013, 10.033, 0.0], [-4.013, 14.047, 0.0], [0.0, 2.007, 0.0], [0.0, 6.02, 0.0], [0.0, 10.033, 0.0], [-2.007, 2.007, 1.419], [-2.007, 6.02, 1.419], [-2.007, 10.033, 1.419], [-6.02, 6.02, 1.419], [-6.02, 10.033, 1.419], [2.007, 6.02, 1.419], [-2.007, 4.013, 2.838], [-2.007, 8.027, 2.838], [-2.007, 12.04, 2.838], [-6.02, 8.027, 2.838], [-6.02, 12.04, 2.838], [2.007, 8.027, 2.838], [-8.027, 8.027, 4.257], [0.0, 4.013, 4.257], [0.0, 8.027, 4.257], [-4.013, 4.013, 4.257], [-4.013, 8.027, 4.257], [-4.013, 12.04, 4.257], [0.021, 2.004, 5.709], [0.026, 6.011, 5.703], [0.037, 10.036, 5.657], [-3.99, 6.025, 5.664], [-4.059, 10.03, 5.678], [-4.085, 14.047, 5.72], [-2.007, 10.0, 6.992], [-6.022, 6.008, 7.032], [-1.986, 5.985, 7.1], [-1.992, 2.017, 7.12], [-6.028, 9.961, 7.208], [1.958, 5.986, 7.27], [-1.958, 11.996, 8.361], [-1.953, 8.04, 8.418], [-2.022, 3.994, 8.567], [-6.029, 7.873, 8.616], [1.754, 8.138, 8.672], [1.932, 3.86, 8.825], [-3.912, 8.138, 9.825], [2.574, 5.984, 9.971], [-0.069, 11.955, 9.906], [-6.923, 9.72, 10.145], [-3.549, 12.4, 10.138], [-0.273, 8.287, 10.171], [-0.345, 3.691, 10.345], [3.211, 8.268, 10.783], [-6.814, 6.771, 10.934], [1.342, 10.09, 11.045], [-1.64, 10.243, 11.187], [-4.473, 10.252, 11.093], [-4.247, 6.089, 11.13], [0.482, 6.148, 11.352], [-0.715, 4.415, 12.649], [-2.055, 7.505, 13.044], [1.672, 8.708, 13.101], [-4.852, 13.591, 13.12], [-5.637, 6.672, 13.174], [-7.051, 9.721, 13.172], [-3.162, 10.536, 13.261], [0.127, 11.743, 13.268], [0.55, 6.597, 13.878], [-4.445, 8.598, 14.35], [-2.453, 12.641, 14.459], [-1.469, 2.58, 14.56], [-4.777, 11.13, 15.13], [0.807, 4.199, 15.149], [2.815, 8.013, 15.156], [-1.688, 5.155, 15.139], [0.237, 9.027, 15.129], [-4.208, 6.079, 15.256], [-6.706, 7.143, 15.362], [-2.215, 10.148, 15.476], [-7.049, 9.677, 16.074], [-1.986, 7.606, 16.074], [0.125, 11.567, 16.134], [-4.891, 13.594, 16.113], [-1.423, 2.599, 17.718], [0.54, 6.553, 17.461], [-4.454, 8.622, 17.601], [-2.436, 12.642, 17.701], [-0.727, 9.488, 17.601], [-2.93, 5.588, 17.581], [-4.068, 15.699, 17.597], [-5.951, 11.608, 17.554], [0.06, 11.62, 19.091], [-1.914, 7.581, 19.067], [-6.887, 9.575, 19.076], [-5.021, 13.65, 19.058], [0.342, 9.149, 20.012], [-1.667, 5.058, 19.898], [-6.688, 7.038, 19.851], [-4.653, 11.148, 19.918], [2.864, 8.113, 20.001], [0.831, 4.052, 19.911], [-4.161, 6.072, 19.988], [-2.176, 10.125, 19.8], [-1.398, 2.577, 20.848], [0.588, 6.595, 20.594], [-4.412, 8.589, 20.688], [-2.345, 12.595, 20.833], [-6.761, 9.664, 22.026], [-4.924, 13.616, 22.022], [-1.881, 7.646, 21.983], [0.188, 11.618, 22.132], [1.527, 8.506, 22.322], [-0.399, 4.681, 22.263], [-5.613, 6.71, 22.321], [-3.307, 10.524, 22.226]]}, "structure_relaxed_in_r2scan": {"lattice_angstrom": [[4.013, 8.027, 0.0], [-8.027, 8.027, 0.0], [-0.722, 5.574, 39.439]], "species": ["Pd", "Pd", "Pd", "Pd", "Ge", "Ge", "Pd", "Pd", "Pd", "Pd", "Pd", "Ge", "La", "Pd", "Ge", "Pd", "Ge", "Pd", "Pd", "La", "La", "Pd", "La", "Pd", "Ge", "Pd", "Ge", "La", "Pd", "Ge", "Ge", "Ge", "Pd", "Ge", "Pd", "Pd", "Pd", "Ge", "Ge", "Ge", "Ge", "Ge", "Ge", "Ge", "Ge", "Ge", "Ge", "Ge", "Ge", "Ge", "Ge", "Ge", "Ge", "Ge", "Ge", "Ge", "Ge", "Ge", "Ge", "Ge", "Ge", "Ge", "Ge", "Ge", "Ge", "Ge", "Ge", "Ge", "Ge", "Ge", "Ge", "Ge", "Ge", "Ge", "Ge", "Ge", "Ge", "Ge", "Ge", "Ge", "Ge", "Ge", "Ge", "Ge", "Ge", "Ge", "Ge", "Ge", "Ge", "Ge", "Ge", "Ge", "Ge", "Ge", "Ge", "Ge", "Ge", "Ge", "Ge", "Ge", "Ge", "Ge", "Ge", "Ge", "Ge", "Ge", "Ge", "Ge", "Ge", "Ge", "Ge", "Ge", "Ge", "Ge", "Ge", "Ge", "Pd", "Ge", "Pd", "Ge", "Ge", "Ge", "Ge", "Pd", "Pd", "Pd", "Ge", "Ge", "Ge", "Pd", "La", "Ge", "La", "Ge", "La", "Ge", "La", "Pd", "Pd", "Pd", "Pd", "Pd", "Pd", "Pd", "Pd", "Pd", "Pd", "Pd", "Pd", "Pd", "Pd", "Pd", "Pd", "La", "La", "La", "La", "Pd", "Pd", "Pd", "Pd", "Pd", "Pd", "Pd", "Pd", "Pd", "Pd", "Pd", "Pd", "Pd", "Pd", "Pd", "Pd", "Pd", "Pd", "Pd", "Pd", "La", "La", "La", "La", "Pd", "Pd", "Pd", "Pd"], "cartesian_positions_angstrom": [[0.358, 11.013, -15.635], [-4.405, 12.854, -15.685], [-1.581, 6.972, -15.594], [-6.829, 9.122, -15.106], [-2.368, 14.65, -15.201], [-4.649, 10.499, -15.031], [-4.015, 5.634, -15.073], [0.884, 8.42, -15.102], [-1.523, 4.347, -14.65], [1.07, 3.85, -14.769], [3.223, 7.219, -14.519], [-1.081, 1.798, -14.292], [-1.78, 9.612, -14.2], [-4.31, 8.198, -14.118], [0.236, 6.228, -14.033], [-2.315, 12.568, -13.856], [-4.743, 6.2, -12.717], [-5.524, 10.074, -12.565], [-2.205, 6.692, -12.733], [-5.28, 12.806, -12.665], [-3.15, 3.516, -12.448], [1.728, 8.494, -12.404], [-7.384, 7.878, -12.071], [-0.193, 2.928, -12.195], [-0.592, 8.387, -11.584], [0.215, 6.036, -11.484], [-2.383, 11.94, -11.511], [-3.903, 8.402, -10.681], [-4.442, 5.263, -10.313], [2.327, 9.803, -10.248], [-6.522, 10.3, -10.164], [-1.893, 5.984, -10.103], [-1.521, 10.084, -10.081], [2.297, 6.255, -9.96], [-3.136, 13.942, -9.984], [-4.214, 11.314, -9.944], [-0.373, 3.976, -9.573], [-2.834, 3.726, -9.117], [-6.272, 7.952, -8.728], [1.997, 4.308, -8.469], [-1.844, 8.1, -8.555], [-2.025, 12.049, -8.568], [2.064, 8.121, -8.44], [-4.077, 8.044, -7.282], [-0.103, 4.019, -7.128], [-8.011, 8.076, -7.026], [-4.001, 12.048, -7.063], [0.05, 8.019, -7.052], [-0.091, 11.982, -7.044], [0.007, 2.057, -5.666], [-0.005, 5.995, -5.677], [-0.009, 10.001, -5.63], [-4.009, 6.061, -5.744], [-4.024, 9.989, -5.717], [-4.015, 14.072, -5.658], [-6.02, 6.02, -4.257], [-6.02, 10.033, -4.257], [2.007, 6.02, -4.257], [-2.007, 2.007, -4.257], [-2.007, 6.02, -4.257], [-2.007, 10.033, -4.257], [-6.02, 8.027, -2.838], [-6.02, 12.04, -2.838], [2.007, 8.027, -2.838], [-2.007, 4.013, -2.838], [-2.007, 8.027, -2.838], [-2.007, 12.04, -2.838], [-4.013, 4.013, -1.419], [-4.013, 8.027, -1.419], [-4.013, 12.04, -1.419], [-8.027, 8.027, -1.419], [0.0, 4.013, -1.419], [0.0, 8.027, -1.419], [-4.013, 6.02, 0.0], [-4.013, 10.033, 0.0], [-4.013, 14.047, 0.0], [0.0, 2.007, 0.0], [0.0, 6.02, 0.0], [0.0, 10.033, 0.0], [-2.007, 2.007, 1.419], [-2.007, 6.02, 1.419], [-2.007, 10.033, 1.419], [-6.02, 6.02, 1.419], [-6.02, 10.033, 1.419], [2.007, 6.02, 1.419], [-2.007, 4.013, 2.838], [-2.007, 8.027, 2.838], [-2.007, 12.04, 2.838], [-6.02, 8.027, 2.838], [-6.02, 12.04, 2.838], [2.007, 8.027, 2.838], [-8.027, 8.027, 4.257], [0.0, 4.013, 4.257], [0.0, 8.027, 4.257], [-4.013, 4.013, 4.257], [-4.013, 8.027, 4.257], [-4.013, 12.04, 4.257], [0.003, 2.006, 5.701], [-0.005, 6.017, 5.683], [0.018, 10.032, 5.651], [-4.003, 6.032, 5.659], [-4.054, 10.032, 5.67], [-4.074, 14.048, 5.701], [-2.016, 10.028, 6.997], [-6.03, 6.023, 7.032], [-2.003, 5.996, 7.088], [-2.011, 2.04, 7.113], [-6.042, 9.993, 7.181], [1.952, 5.999, 7.204], [-1.976, 12.021, 8.374], [-2.009, 8.056, 8.406], [-2.056, 4.022, 8.565], [-6.083, 7.907, 8.598], [1.702, 8.136, 8.635], [1.898, 3.932, 8.756], [-3.977, 8.128, 9.809], [2.605, 6.079, 9.894], [-0.094, 11.909, 9.917], [-6.875, 9.774, 10.152], [-3.658, 12.424, 10.062], [-0.299, 8.212, 10.118], [-0.32, 3.733, 10.271], [3.241, 8.358, 10.76], [-6.788, 6.82, 10.985], [1.245, 10.004, 11.017], [-1.581, 10.112, 11.327], [-4.374, 10.291, 11.067], [-4.286, 6.067, 11.132], [0.544, 6.137, 11.323], [-0.63, 4.408, 12.62], [-1.979, 7.498, 13.06], [1.707, 8.735, 13.117], [-4.784, 13.602, 13.061], [-5.566, 6.646, 13.212], [-6.946, 9.724, 13.188], [-3.208, 10.497, 13.286], [0.144, 11.719, 13.302], [0.637, 6.593, 13.853], [-4.408, 8.562, 14.412], [-2.444, 12.616, 14.436], [-1.401, 2.604, 14.526], [-4.731, 11.096, 15.204], [0.85, 4.187, 15.114], [2.852, 8.036, 15.17], [-1.654, 5.169, 15.077], [0.278, 9.011, 15.144], [-4.19, 6.051, 15.301], [-6.702, 7.113, 15.348], [-2.148, 10.138, 15.447], [-7.014, 9.654, 16.075], [-1.963, 7.596, 16.083], [0.162, 11.547, 16.159], [-4.899, 13.594, 16.093], [-1.389, 2.579, 17.743], [0.564, 6.546, 17.45], [-4.412, 8.609, 17.646], [-2.45, 12.642, 17.717], [-0.712, 9.478, 17.6], [-2.808, 5.536, 17.565], [-4.037, 15.676, 17.595], [-5.998, 11.631, 17.55], [0.036, 11.635, 19.077], [-1.872, 7.559, 19.077], [-6.84, 9.551, 19.076], [-5.041, 13.65, 19.066], [0.331, 9.175, 20.027], [-1.722, 5.055, 19.987], [-6.741, 7.034, 19.929], [-4.668, 11.141, 19.922], [2.851, 8.139, 19.979], [0.813, 4.029, 19.941], [-4.2, 6.126, 19.855], [-2.196, 10.112, 19.771], [-1.392, 2.58, 20.894], [0.586, 6.591, 20.549], [-4.385, 8.581, 20.759], [-2.318, 12.57, 20.835], [-6.76, 9.664, 22.01], [-4.916, 13.622, 21.989], [-1.8, 7.682, 21.991], [0.19, 11.648, 22.095], [1.518, 8.475, 22.303], [-0.354, 4.715, 22.294], [-5.526, 6.636, 22.307], [-3.296, 10.542, 22.234]]}}, {"contact_face": "(10-10)", "contact_strains_percent": [6.2, -4.8], "area_angstrom2": 96.6, "formula": "Ge96La15Pd58", "electron_barrier_eV": 0.46, "hole_barrier_eV": 0.19, "interface_energy_J_per_m2": -0.49, "rough_electron_barriers_at_the_semiconductors_upper_and_lower_faces_from_the_field_in_its_middle_eV": [0.54, 0.39], "depth_of_the_deepest_atom_whose_bonding_differs_from_the_bulks_angstrom": 4.3, "k_mesh": [6, 2, 1], "largest_force_eV_per_angstrom": 0.071, "relaxation_settled": true, "thickest_mixed_layer_angstrom": 6.0, "contact_atoms": 73, "contact_atoms_over_3.6_angstrom_from_the_semiconductors": 19, "structure_from_the_learned_potential": {"lattice_angstrom": [[4.013, 4.013, 0.0], [-12.04, 12.04, 0.0], [5.129, -2.058, 35.974]], "species": ["Pd", "Pd", "Pd", "Pd", "Pd", "Pd", "Pd", "Pd", "Pd", "Pd", "Pd", "Ge", "Pd", "Ge", "La", "Ge", "La", "La", "Pd", "Ge", "La", "Pd", "Pd", "Pd", "Ge", "Ge", "Ge", "Ge", "Ge", "Pd", "Ge", "Pd", "La", "Pd", "La", "Ge", "Pd", "Ge", "Ge", "Ge", "Ge", "Ge", "Ge", "Ge", "Ge", "Ge", "Ge", "Ge", "Ge", "Ge", "Ge", "Ge", "Ge", "Ge", "Ge", "Ge", "Ge", "Ge", "Ge", "Ge", "Ge", "Ge", "Ge", "Ge", "Ge", "Ge", "Ge", "Ge", "Ge", "Ge", "Ge", "Ge", "Ge", "Ge", "Ge", "Ge", "Ge", "Ge", "Ge", "Ge", "Ge", "Ge", "Ge", "Ge", "Ge", "Ge", "Ge", "Ge", "Ge", "Ge", "Ge", "Ge", "Ge", "Ge", "Ge", "Ge", "Ge", "Ge", "Ge", "Ge", "Ge", "Ge", "Ge", "Ge", "Ge", "Ge", "Ge", "Ge", "Ge", "Ge", "Ge", "Pd", "Ge", "Ge", "Ge", "Pd", "Pd", "Ge", "Pd", "Ge", "La", "Pd", "Pd", "Pd", "Pd", "Pd", "Pd", "Pd", "Ge", "Pd", "Pd", "Ge", "Ge", "Ge", "Pd", "Ge", "Ge", "Pd", "Pd", "Pd", "Pd", "La", "La", "La", "La", "Pd", "Pd", "Pd", "Pd", "Pd", "Pd", "Pd", "Pd", "Pd", "Pd", "Pd", "Pd", "Pd", "Pd", "Pd", "Pd", "Pd", "Pd", "Pd", "Pd", "La", "La", "La", "La"], "cartesian_positions_angstrom": [[-8.269, 12.709, -15.909], [-5.44, 9.229, -16.018], [0.336, 3.712, -15.716], [0.943, 1.037, -15.344], [-2.292, 4.597, -15.403], [-0.296, 6.477, -15.406], [-4.464, 6.819, -15.4], [-2.715, 9.076, -15.344], [-5.53, 11.924, -15.202], [2.965, 3.177, -14.977], [-7.756, 10.135, -14.966], [-7.004, 7.551, -14.881], [-10.479, 10.526, -14.544], [-4.456, 4.623, -14.269], [2.078, 5.984, -13.86], [1.176, 2.649, -13.375], [-2.567, 6.832, -13.121], [-8.459, 12.602, -13.086], [-0.387, 4.569, -13.138], [-9.009, 9.188, -13.033], [-5.314, 9.747, -13.083], [-5.938, 6.478, -12.935], [-11.713, 12.32, -12.79], [-4.351, 4.596, -11.63], [-7.319, 7.694, -11.356], [-1.981, 3.966, -11.292], [0.11, 6.143, -11.246], [2.849, 3.1, -11.131], [-10.626, 10.719, -11.18], [-5.927, 12.211, -10.905], [-4.601, 6.97, -10.647], [-2.921, 9.044, -10.651], [0.054, 1.951, -10.153], [-2.164, 6.228, -10.045], [-7.841, 10.269, -9.722], [-4.711, 10.364, -9.552], [0.604, 5.954, -8.876], [2.061, 3.932, -8.72], [-5.773, 8.105, -8.664], [-2.011, 4.137, -8.656], [-2.018, 8.121, -8.541], [-10.226, 11.623, -8.513], [-6.21, 12.843, -8.468], [-4.012, 11.948, -7.324], [-0.006, 3.949, -7.198], [-4.008, 4.091, -7.162], [3.901, 3.974, -7.092], [-8.15, 12.062, -7.069], [-3.94, 8.025, -7.02], [-7.982, 9.963, -5.734], [-8.07, 14.045, -5.643], [-4.006, 6.028, -5.645], [-4.015, 10.066, -5.681], [-0.002, 1.991, -5.689], [0.014, 6.019, -5.757], [-2.007, 10.033, -4.257], [-6.02, 10.033, -4.257], [2.007, 6.02, -4.257], [-2.007, 6.02, -4.257], [-6.02, 14.047, -4.257], [-10.033, 14.047, -4.257], [-6.02, 8.027, -2.838], [-6.02, 12.04, -2.838], [-2.007, 4.013, -2.838], [-2.007, 8.027, -2.838], [-10.033, 12.04, -2.838], [2.007, 4.013, -2.838], [0.0, 8.027, -1.419], [-4.013, 8.027, -1.419], [-8.027, 16.053, -1.419], [0.0, 4.013, -1.419], [-4.013, 12.04, -1.419], [-8.027, 12.04, -1.419], [-4.013, 6.02, 0.0], [-4.013, 10.033, 0.0], [0.0, 2.007, 0.0], [0.0, 6.02, 0.0], [-8.027, 10.033, 0.0], [-8.027, 14.047, 0.0], [2.007, 6.02, 1.419], [-2.007, 6.02, 1.419], [-6.02, 14.047, 1.419], [-10.033, 14.047, 1.419], [-2.007, 10.033, 1.419], [-6.02, 10.033, 1.419], [-2.007, 4.013, 2.838], [-2.007, 8.027, 2.838], [-10.033, 12.04, 2.838], [2.007, 4.013, 2.838], [-6.02, 8.027, 2.838], [-6.02, 12.04, 2.838], [-8.027, 16.053, 4.257], [0.0, 4.013, 4.257], [-4.013, 12.04, 4.257], [-8.027, 12.04, 4.257], [0.0, 8.027, 4.257], [-4.013, 8.027, 4.257], [0.049, 2.005, 5.711], [0.028, 6.045, 5.666], [-8.034, 10.029, 5.692], [-8.036, 14.033, 5.698], [-4.027, 6.011, 5.69], [-4.111, 10.027, 5.695], [-2.074, 10.012, 7.076], [-1.981, 6.017, 7.093], [2.03, 2.08, 7.201], [-6.02, 13.919, 7.109], [-1.972, 2.163, 7.128], [-6.104, 10.085, 7.249], [-9.844, 11.822, 8.574], [-6.094, 7.989, 8.566], [0.2, 1.114, 8.759], [-2.122, 8.012, 8.536], [1.898, 4.199, 8.626], [-1.756, 4.106, 8.684], [-4.114, 10.402, 8.984], [0.033, 6.052, 9.064], [-5.779, 12.201, 8.911], [-7.804, 11.12, 9.713], [-4.069, 5.24, 9.755], [-8.489, 14.135, 10.244], [-4.112, 7.711, 9.976], [0.207, 3.53, 10.316], [-7.015, 8.149, 10.886], [-10.546, 11.995, 11.116], [2.665, 5.094, 11.032], [-1.461, 7.6, 11.011], [-2.588, 3.703, 11.027], [-3.206, 9.667, 11.269], [-5.462, 13.434, 11.154], [-5.611, 10.724, 11.438], [0.25, 5.627, 11.598], [-8.139, 11.429, 12.135], [0.618, 2.041, 12.258], [-4.986, 6.083, 12.26], [-5.345, 8.518, 12.596], [-2.408, 5.731, 12.41], [-3.046, 7.966, 13.321], [-0.737, 4.003, 13.262], [-7.182, 9.768, 13.608], [-9.422, 13.14, 13.434], [-6.337, 13.715, 14.036], [2.473, 4.289, 13.928], [-0.092, 7.604, 14.162], [-3.62, 10.744, 14.339], [-5.32, 8.352, 15.112], [-8.089, 11.642, 15.251], [0.553, 2.233, 14.87], [-2.213, 5.74, 14.932], [-2.818, 8.132, 16.168], [-5.739, 10.836, 16.354], [-8.975, 14.06, 16.077], [0.279, 4.887, 15.939], [-4.65, 5.972, 16.213], [-7.874, 9.09, 16.175], [-10.708, 11.885, 15.908], [-1.824, 3.125, 15.907], [-3.086, 10.721, 17.17], [-6.504, 13.359, 16.96], [2.914, 4.651, 16.657], [-0.38, 7.293, 17.01], [-1.747, 8.941, 18.56], [-4.779, 12.254, 18.591], [-7.831, 15.159, 18.348], [1.499, 5.967, 18.344], [-5.127, 8.631, 18.395], [-8.464, 11.42, 18.249], [0.782, 2.613, 18.091], [-2.401, 5.358, 18.004]]}, "structure_relaxed_in_r2scan": {"lattice_angstrom": [[4.013, 4.013, 0.0], [-12.04, 12.04, 0.0], [5.107, -2.145, 35.993]], "species": ["Pd", "Pd", "Pd", "Pd", "Pd", "Pd", "Pd", "Pd", "Pd", "Pd", "Pd", "Ge", "Pd", "Ge", "La", "Ge", "La", "La", "Pd", "Ge", "La", "Pd", "Pd", "Pd", "Ge", "Ge", "Ge", "Ge", "Ge", "Pd", "Ge", "Pd", "La", "Pd", "La", "Ge", "Pd", "Ge", "Ge", "Ge", "Ge", "Ge", "Ge", "Ge", "Ge", "Ge", "Ge", "Ge", "Ge", "Ge", "Ge", "Ge", "Ge", "Ge", "Ge", "Ge", "Ge", "Ge", "Ge", "Ge", "Ge", "Ge", "Ge", "Ge", "Ge", "Ge", "Ge", "Ge", "Ge", "Ge", "Ge", "Ge", "Ge", "Ge", "Ge", "Ge", "Ge", "Ge", "Ge", "Ge", "Ge", "Ge", "Ge", "Ge", "Ge", "Ge", "Ge", "Ge", "Ge", "Ge", "Ge", "Ge", "Ge", "Ge", "Ge", "Ge", "Ge", "Ge", "Ge", "Ge", "Ge", "Ge", "Ge", "Ge", "Ge", "Ge", "Ge", "Ge", "Ge", "Ge", "Ge", "Pd", "Ge", "Ge", "Ge", "Pd", "Pd", "Ge", "Pd", "Ge", "La", "Pd", "Pd", "Pd", "Pd", "Pd", "Pd", "Pd", "Ge", "Pd", "Pd", "Ge", "Ge", "Ge", "Pd", "Ge", "Ge", "Pd", "Pd", "Pd", "Pd", "La", "La", "La", "La", "Pd", "Pd", "Pd", "Pd", "Pd", "Pd", "Pd", "Pd", "Pd", "Pd", "Pd", "Pd", "Pd", "Pd", "Pd", "Pd", "Pd", "Pd", "Pd", "Pd", "La", "La", "La", "La"], "cartesian_positions_angstrom": [[-8.3, 12.711, -15.916], [-5.429, 9.357, -15.976], [0.342, 3.736, -15.742], [0.915, 1.035, -15.367], [-2.295, 4.55, -15.401], [-0.357, 6.459, -15.413], [-4.548, 6.907, -15.373], [-2.784, 9.126, -15.313], [-5.589, 11.986, -15.147], [2.958, 3.178, -14.967], [-7.819, 10.123, -15.019], [-7.043, 7.603, -14.905], [-10.521, 10.56, -14.518], [-4.501, 4.655, -14.386], [2.018, 5.98, -13.841], [1.113, 2.632, -13.48], [-2.556, 6.815, -13.136], [-8.472, 12.62, -13.124], [-0.45, 4.52, -13.149], [-9.011, 9.317, -12.974], [-5.267, 9.768, -13.131], [-5.972, 6.498, -12.945], [-11.752, 12.314, -12.757], [-4.28, 4.627, -11.763], [-7.223, 7.708, -11.274], [-1.98, 3.923, -11.241], [0.137, 6.095, -11.25], [2.913, 3.052, -11.035], [-10.624, 10.739, -11.106], [-5.891, 12.222, -10.88], [-4.591, 6.91, -10.651], [-2.869, 8.969, -10.676], [0.09, 2.002, -10.186], [-2.186, 6.171, -10.016], [-7.83, 10.318, -9.804], [-4.682, 10.301, -9.662], [0.546, 5.927, -8.876], [2.07, 3.982, -8.686], [-5.833, 8.098, -8.721], [-2.018, 4.068, -8.636], [-2.006, 8.053, -8.517], [-10.236, 11.477, -8.45], [-6.171, 12.819, -8.399], [-4.016, 11.974, -7.282], [-0.026, 3.957, -7.173], [-4.019, 4.084, -7.144], [3.898, 3.994, -7.064], [-8.14, 12.046, -7.063], [-3.974, 8.01, -7.057], [-7.982, 9.96, -5.711], [-8.072, 14.038, -5.64], [-4.007, 6.029, -5.641], [-4.012, 10.036, -5.688], [0.012, 2.001, -5.668], [0.006, 6.021, -5.731], [-2.007, 10.033, -4.257], [-6.02, 10.033, -4.257], [2.007, 6.02, -4.257], [-2.007, 6.02, -4.257], [-6.02, 14.047, -4.257], [-10.033, 14.047, -4.257], [-6.02, 8.027, -2.838], [-6.02, 12.04, -2.838], [-2.007, 4.013, -2.838], [-2.007, 8.027, -2.838], [-10.033, 12.04, -2.838], [2.007, 4.013, -2.838], [0.0, 8.027, -1.419], [-4.013, 8.027, -1.419], [-8.027, 16.053, -1.419], [0.0, 4.013, -1.419], [-4.013, 12.04, -1.419], [-8.027, 12.04, -1.419], [-4.013, 6.02, 0.0], [-4.013, 10.033, 0.0], [0.0, 2.007, 0.0], [0.0, 6.02, 0.0], [-8.027, 10.033, 0.0], [-8.027, 14.047, 0.0], [2.007, 6.02, 1.419], [-2.007, 6.02, 1.419], [-6.02, 14.047, 1.419], [-10.033, 14.047, 1.419], [-2.007, 10.033, 1.419], [-6.02, 10.033, 1.419], [-2.007, 4.013, 2.838], [-2.007, 8.027, 2.838], [-10.033, 12.04, 2.838], [2.007, 4.013, 2.838], [-6.02, 8.027, 2.838], [-6.02, 12.04, 2.838], [-8.027, 16.053, 4.257], [0.0, 4.013, 4.257], [-4.013, 12.04, 4.257], [-8.027, 12.04, 4.257], [0.0, 8.027, 4.257], [-4.013, 8.027, 4.257], [0.023, 2.011, 5.698], [-0.001, 6.046, 5.648], [-8.008, 10.033, 5.687], [-8.021, 14.036, 5.694], [-4.026, 6.011, 5.664], [-4.066, 10.016, 5.665], [-2.041, 10.033, 7.071], [-1.998, 6.016, 7.085], [2.026, 2.14, 7.164], [-5.996, 13.92, 7.109], [-2.017, 2.177, 7.119], [-6.032, 10.038, 7.194], [-9.801, 11.872, 8.497], [-6.134, 7.986, 8.566], [0.246, 1.184, 8.702], [-2.143, 8.011, 8.531], [1.897, 4.231, 8.627], [-1.746, 4.107, 8.678], [-4.12, 10.398, 9.024], [-0.024, 6.011, 9.126], [-5.856, 12.111, 8.808], [-7.883, 11.308, 9.829], [-4.069, 5.242, 9.714], [-8.456, 14.177, 10.311], [-4.14, 7.711, 9.979], [0.221, 3.496, 10.359], [-7.029, 8.114, 10.94], [-10.513, 12.085, 11.014], [2.729, 5.046, 11.01], [-1.484, 7.585, 11.006], [-2.613, 3.68, 11.015], [-3.214, 9.644, 11.277], [-5.499, 13.464, 11.132], [-5.65, 10.75, 11.389], [0.311, 5.591, 11.611], [-8.212, 11.403, 12.244], [0.6, 2.033, 12.324], [-5.02, 6.066, 12.289], [-5.358, 8.548, 12.6], [-2.41, 5.722, 12.382], [-3.079, 7.921, 13.311], [-0.735, 4.034, 13.285], [-7.07, 9.851, 13.682], [-9.568, 13.015, 13.518], [-6.343, 13.663, 14.178], [2.442, 4.297, 14.012], [-0.133, 7.588, 14.218], [-3.563, 10.746, 14.373], [-5.252, 8.402, 15.126], [-8.185, 11.581, 15.313], [0.548, 2.285, 14.935], [-2.275, 5.7, 14.882], [-2.765, 8.076, 16.169], [-5.787, 10.884, 16.318], [-8.916, 14.071, 16.029], [0.206, 4.943, 15.977], [-4.684, 6.005, 16.237], [-7.841, 9.038, 16.213], [-10.746, 11.972, 16.042], [-1.832, 3.11, 15.937], [-3.171, 10.612, 17.18], [-6.445, 13.422, 17.028], [2.829, 4.623, 16.714], [-0.292, 7.393, 17.073], [-1.736, 8.957, 18.58], [-4.8, 12.166, 18.601], [-7.936, 15.092, 18.369], [1.427, 5.936, 18.395], [-5.172, 8.58, 18.39], [-8.429, 11.411, 18.286], [0.772, 2.593, 18.119], [-2.385, 5.472, 17.975]]}}], "notes_on_the_results": {"notes": ["in all of its cells the two crystals have mixed, so the interface isn't abrupt: the barrier there is that of the mixed layer found, and not of the contact's own crystal and face, and the interface energy includes the heat of that reaction, as far as this thin cell and short search let it go", "the search could add or remove atoms at the chemical potentials given, as if from a reservoir, and the interface energy includes what that gained; had the two crystals been their only source, with pure elements left over, the same cells would give −0.08 J/m², or less if those elements reacted in turn"]}, "run_times": ["structure search with the learned potential PET-MAD, 4 runs (149 to 185 atoms): 462 to 1,220 s each on 16 vCPUs (AMD EPYC, Intel Xeon).", "r²SCAN relaxation in our DFT code, 3 runs (149 to 169 atoms): 409 to 631 s each on 16 vCPUs (AMD EPYC).", "r²SCAN single point in our DFT code (149 atoms): 769 s on 60 vCPUs (Intel Xeon).", "r²SCAN single point in our DFT code, 3 runs (157 to 185 atoms): 158 to 511 s each on 60 vCPUs (AMD EPYC, Intel Xeon).", "r²SCAN relaxation in our DFT code (185 atoms): 209 s on 60 vCPUs (AMD EPYC)."]}